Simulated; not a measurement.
{"material": "amorphous Y₆₅Zr₃₅ oxide", "family": "amorphous high-κ oxides", "design": {"base": "Zr", "second": "Y", "second_percent": 65, "third": null, "third_percent": 0, "fourth": null, "fourth_percent": 0, "nitrogen": 0}, "nominal_atomic_percent": {"O": 62.62, "Y": 24.3, "Zr": 13.08}, "method": "One cell of this glass, which learned potentials quenched from the melt and DFT then relaxed. One cell's values scatter about the glass's. Springs kept the hot anions from pairing. So fast a quench leaves more disorder than a real glass has, and the composition may really crystallise or unmix. VASP then calculated the cells in r²SCAN+rVV10 at one k-point, without spin. A cell counts as relaxed if no force is over 0.15 eV/Å. A learned potential proposes how the ions follow a strain or a field, and directions in which it slides are pinned. That can leave one cell's modulus a fifth too high. The moduli are Voigt's averages, an upper bound. Neighbours are counted within 1.32 times the cation's usual distance to its three nearest anions, and their means are over the cations. The mean bond length averages each kind of bond's median. The formation energy is from the elements' crystals and molecules, whose runs had their own cutoff and k-meshes, with no correction. The electrons' responses are plain r²SCAN's. The spectrum is of independent electrons on a finer mesh, with the empty bands raised by HSE06's shift. Tauc's line is fitted where α is 30,000 to 200,000 per cm, and no gap is given where it ends well below the cells' lowest transitions. The index is at 633 nm, from ε∞ in a finite field, with that spectrum's dispersion.", "check_against_measurements": {"summary": "Against measurements on dense films and bulk glasses of oxides and oxynitrides, this method's mean error, and its root-mean-square error in a change, were: density 1% low and 5% (45 cases); Young's modulus 18% low and 21% (29 cases); index 1% high and 3% (34 cases); dielectric constant κ 3% low and 37% (76 cases); Tauc gap 13% low and 23% (31 cases, and 1 with no value). Over amorphous materials of all sorts, they were 1% high and 2% for 50 bond lengths, and 1% high and 13% for 53 coordination numbers. No formation energy or thermal conductivity was compared.", "properties": {"density": {"bar": "met", "least_change_taken_as_resolved": "12%"}, "Young's modulus": {"bar": "missed, with an error in a change of 21% (23% among films), against a bar of 11% and 64% for predicting no change", "least_change_taken_as_resolved": "26%"}, "refractive index": {"bar": "missed, with an error in a change of 4.1% among films, against a bar of 3.5% and 19% for predicting no change", "least_change_taken_as_resolved": "7%"}, "dielectric constant κ": {"bar": "missed, with an error in a change of 37% (45% among films), against a bar of 15% and 90% for predicting no change", "least_change_taken_as_resolved": "57%"}, "Tauc gap": {"bar": "missed, with an error in a change of 23%, against a bar of 9% and 39% for predicting no change", "least_change_taken_as_resolved": "26%"}, "mean bond length": {"bar": "missed, with an error in a change of 2.7% among films, against a bar of 2% and 22% for predicting no change", "least_change_taken_as_resolved": "4%"}, "mean coordination number": {"bar": "missed, with an error in a change of 13% (15% among films), against a bar of 10% and 69% for predicting no change", "least_change_taken_as_resolved": "17%"}}}, "known_limit": "In the comparison with measurements, five of nine films with much La or Zr had a calculated κ of 1.6 to 1.8 times the measured one, though two of LaLuO₃ had a third too little. So a rise in κ that comes from adding either may not be real.", "atoms_in_the_cell": {"O": 62, "Y": 24, "Zr": 13}, "density_g_per_cm3": 5.409, "youngs_modulus_gpa": 126.832, "mean_coordination": 6.432, "mean_bond_length_angstrom": 2.246, "formation_energy_ev_per_atom": -3.802, "bulk_modulus_gpa": 113.733, "shear_modulus_gpa": 48.257, "failures": [], "structure_from_the_learned_potential": {"cubic_cell_side_angstrom": 10.982, "positions_angstrom": {"O": [[4.617, 10.874, 5.916], [1.066, 5.0, 1.443], [1.765, 2.026, 1.812], [4.022, 0.032, 10.077], [4.57, 2.316, 7.186], [6.794, 4.356, 7.262], [10.253, 1.008, 1.868], [2.207, 1.969, 9.003], [0.994, 10.562, 10.935], [10.105, 5.179, 5.926], [10.088, 6.125, 10.722], [2.452, 9.317, 8.355], [3.597, 3.809, 1.214], [7.857, 0.234, 1.034], [9.444, 7.661, 3.013], [4.132, 9.401, 3.665], [6.623, 7.889, 3.276], [10.258, 10.839, 5.864], [7.476, 7.12, 0.737], [3.141, 7.236, 1.6], [2.186, 8.881, 5.614], [0.886, 9.04, 2.745], [7.753, 9.239, 6.482], [5.287, 1.591, 1.089], [7.892, 9.703, 9.382], [3.049, 10.666, 1.483], [7.133, 1.767, 6.569], [7.745, 1.56, 9.288], [4.265, 5.348, 7.535], [1.467, 3.354, 6.877], [10.46, 4.341, 8.763], [0.854, 6.344, 3.791], [10.478, 8.218, 5.739], [6.271, 0.318, 3.756], [10.36, 7.684, 8.364], [5.404, 7.823, 6.312], [4.684, 3.109, 9.592], [1.604, 7.179, 10.469], [8.631, 10.194, 3.694], [4.535, 3.589, 4.851], [7.511, 7.066, 8.341], [9.789, 8.996, 0.566], [10.46, 2.366, 10.503], [7.06, 4.182, 10.01], [5.7, 9.521, 1.056], [5.876, 5.303, 2.522], [1.02, 0.3, 4.04], [3.267, 6.16, 5.103], [10.481, 0.286, 8.593], [9.929, 2.263, 6.941], [1.504, 6.252, 7.256], [9.791, 2.393, 4.223], [1.193, 3.457, 4.279], [4.83, 7.899, 8.983], [4.801, 5.761, 10.936], [7.033, 2.822, 4.156], [5.841, 10.747, 8.224], [1.874, 0.563, 6.497], [8.87, 4.08, 1.803], [3.813, 1.257, 3.771], [7.626, 5.737, 5.072], [2.199, 4.719, 9.564]], "Y": [[3.17, 1.834, 0.041], [2.595, 7.658, 3.71], [8.525, 0.277, 7.431], [9.72, 0.179, 10.719], [5.745, 3.891, 0.839], [0.507, 9.548, 7.33], [3.649, 0.33, 7.96], [8.003, 9.089, 1.87], [3.341, 7.505, 7.162], [2.738, 9.243, 10.558], [10.908, 3.21, 2.311], [8.22, 1.3, 2.984], [8.442, 3.595, 5.715], [8.819, 7.777, 10.027], [3.101, 3.256, 3.26], [9.146, 4.144, 10.568], [5.832, 5.81, 9.015], [0.082, 7.173, 1.598], [7.941, 5.932, 2.912], [5.413, 5.476, 5.455], [6.229, 9.299, 4.822], [5.39, 7.277, 1.502], [8.906, 6.993, 6.507], [6.308, 0.109, 10.411]], "Zr": [[4.853, 10.928, 2.282], [1.033, 5.276, 5.453], [6.375, 8.83, 8.005], [2.722, 5.534, 0.41], [10.376, 9.418, 4.23], [0.324, 1.741, 5.485], [3.157, 3.689, 8.013], [5.52, 1.844, 5.164], [0.517, 6.083, 9.056], [2.889, 10.649, 4.896], [0.205, 2.38, 8.623], [1.074, 0.074, 1.906], [6.37, 2.735, 8.353]]}}, "structure_relaxed_by_dft": {"cubic_cell_side_angstrom": 10.98, "positions_angstrom": {"O": [[4.623, 10.875, 5.915], [1.074, 4.985, 1.438], [1.768, 2.021, 1.818], [4.032, 0.032, 10.078], [4.572, 2.31, 7.178], [6.784, 4.361, 7.263], [10.254, 0.992, 1.874], [2.215, 1.965, 8.997], [0.997, 10.537, 10.927], [10.104, 5.171, 5.924], [10.091, 6.106, 10.72], [2.461, 9.319, 8.346], [3.599, 3.804, 1.198], [7.865, 0.23, 1.035], [9.437, 7.648, 3.016], [4.126, 9.411, 3.665], [6.617, 7.889, 3.282], [10.268, 10.834, 5.866], [7.473, 7.106, 0.739], [3.126, 7.24, 1.594], [2.18, 8.886, 5.611], [0.892, 9.035, 2.741], [7.758, 9.243, 6.489], [5.301, 1.595, 1.091], [7.886, 9.695, 9.399], [3.054, 10.685, 1.474], [7.137, 1.769, 6.562], [7.764, 1.573, 9.296], [4.256, 5.36, 7.53], [1.472, 3.356, 6.867], [10.447, 4.33, 8.75], [0.855, 6.345, 3.776], [10.473, 8.212, 5.734], [6.271, 0.322, 3.761], [10.345, 7.679, 8.362], [5.4, 7.833, 6.318], [4.683, 3.109, 9.582], [1.613, 7.173, 10.442], [8.631, 10.199, 3.693], [4.516, 3.593, 4.861], [7.51, 7.063, 8.342], [9.79, 8.985, 0.575], [10.484, 2.364, 10.514], [7.051, 4.18, 10.004], [5.707, 9.525, 1.07], [5.845, 5.314, 2.546], [1.021, 0.297, 4.035], [3.253, 6.155, 5.092], [10.486, 0.279, 8.591], [9.925, 2.254, 6.943], [1.493, 6.268, 7.246], [9.787, 2.392, 4.221], [1.187, 3.458, 4.274], [4.833, 7.917, 9.003], [4.797, 5.76, 10.936], [7.02, 2.837, 4.162], [5.862, 10.767, 8.223], [1.884, 0.577, 6.493], [8.841, 4.045, 1.792], [3.81, 1.273, 3.772], [7.623, 5.736, 5.071], [2.189, 4.711, 9.548]], "Y": [[3.163, 1.831, 0.044], [2.591, 7.672, 3.714], [8.526, 0.284, 7.427], [9.725, 0.168, 10.715], [5.748, 3.89, 0.844], [0.505, 9.534, 7.331], [3.654, 0.323, 7.96], [8.002, 9.084, 1.879], [3.339, 7.506, 7.169], [2.755, 9.228, 10.555], [10.906, 3.193, 2.293], [8.214, 1.316, 2.976], [8.44, 3.594, 5.718], [8.819, 7.764, 10.034], [3.095, 3.286, 3.255], [9.138, 4.123, 10.554], [5.83, 5.807, 9.014], [0.085, 7.167, 1.607], [7.928, 5.928, 2.912], [5.407, 5.481, 5.439], [6.227, 9.307, 4.835], [5.382, 7.284, 1.501], [8.9, 6.989, 6.5], [6.312, 0.11, 10.418]], "Zr": [[4.85, 10.934, 2.295], [1.037, 5.277, 5.446], [6.383, 8.835, 8.019], [2.721, 5.533, 0.393], [10.378, 9.433, 4.235], [0.329, 1.749, 5.483], [3.165, 3.681, 8.001], [5.504, 1.847, 5.167], [0.508, 6.073, 9.047], [2.885, 10.662, 4.901], [0.211, 2.371, 8.622], [1.071, 0.054, 1.901], [6.373, 2.727, 8.349]]}}, "run_times": ["melt and quench on the learned potential PET-MAD-S 1.6 (with VASP's single points, to correct its pressure), 6 runs (99 atoms): 5,133 to 18,135 s each on 4 vCPUs (AMD EPYC, Intel Xeon).", "r²SCAN+rVV10 relaxation in VASP, 6 runs (99 atoms): 388 to 713 s each on 16 vCPUs (AMD EPYC, Intel Xeon).", "r²SCAN response to a field in VASP, 4 runs (99 atoms): 1,704 to 3,500 s each on 16 vCPUs (AMD EPYC, Intel Xeon).", "r²SCAN+rVV10 force constants in VASP, 4 runs (99 atoms): 581 to 774 s each on 16 vCPUs (AMD EPYC, Intel Xeon).", "r²SCAN+rVV10 elastic constants in VASP, 6 runs (99 atoms): 817 to 1,104 s each on 16 vCPUs (AMD EPYC, Intel Xeon).", "HSE06 levels in VASP, 4 runs (99 atoms): 223 to 623 s each on 16 vCPUs (AMD EPYC, Intel Xeon).", "r²SCAN optical spectrum in VASP, 4 runs (99 atoms): 487 to 1,360 s each on 16 vCPUs (AMD EPYC, Intel Xeon)."]}